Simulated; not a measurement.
{"formula": "Nb2Co3Pt2", "space_group": "C2/m", "property": "plasma frequency and Fermi velocity", "method": {"name": "r²SCAN", "program": "The DFT code and BoltzTraP2 26.3.1", "known_error": "In our tests on 28 metals, its plasma frequencies missed the measured ones by 13% in the median and were mostly too high, most of all in the magnets Fe and FeSn, at 1.7 and 2.6 times the measured."}, "notes": ["BoltzTraP2 interpolated the bands from 1614 irreducible k-points. The sums over the Fermi surface are at 300 K, without spin–orbit coupling. The plasma frequency is Drude's, unscreened. All electrons are taken to have one mean free path λ, which isn't calculated. Correlations that make electrons heavier are left out.", "These are the figures of the magnetic order that is given, and can change much with that order.", "The remaining notes are on the crystal's structure and ground state.", "r²SCAN puts the magnetic metals Cr, Fe and Co too low in energy beside many of their compounds, so one that has been made can seem unstable, most of all where that element is among its competing phases.", "r²SCAN can give a metal moments that are too large, or that the real one lacks, and can choose the wrong order."], "caution": "The crystal's structure or ground state is in some doubt; see the notes after the results.", "values": {"plasma_frequency_eV": 3.28, "rms_fermi_velocity_1e5_m_per_s": 3.02, "resistivity_times_mean_free_path_1e-16_ohm_m2": 15.5, "lowest_plasma_frequency_eV": 2.6, "highest_plasma_frequency_eV": 3.9, "resistivity_times_mean_free_path_along_best_axis_1e-16_ohm_m2": 11.2, "resistivity_times_mean_free_path_along_worst_axis_1e-16_ohm_m2": 23.1, "spin_polarisation_of_current_percent": 13}, "structure": {"cell": {"a": 8.628, "b": 3.755, "c": 6.086, "beta": 98.78}, "sites": [["Nb", "4i", 0.4173, 0, 0.259], ["Co", "2a", 0, 0, 0], ["Co", "4i", 0.2918, 0, 0.8729], ["Pt", "4i", 0.1399, 0, 0.4156]], "relaxed_in": "r²SCAN", "starting_structure": "a calculated one from the Alexandria database"}, "ground_state": {"method": "r²SCAN", "program": "dft", "energy_above_hull_meV_per_atom": 88, "magnetic_order": "ferromagnetic", "kind_of_order_is_decided_in_this_method": false}, "notes_on_the_results": {"notes": ["The plasma frequency is 3.90 eV along b, 3.20 at 19° from the normal to the ab plane and 2.60 at 19° from a, with a root mean square of 3.28.", "The resistivity times λ is 11.2 × 10⁻¹⁶ Ω m² along b, 16.3 at 22° from [101] and 23.1 at 3° from [10−1], with a harmonic mean of 15.5.", "The mean plasma frequency is 2.47 eV for the majority spin and 2.16 eV for the minority spin, which add in squares. In these sums the two spins have 0.26 and 0.37 states per eV and atom, with root-mean-square velocities of 3.54 and 2.59 × 10⁵ m/s. With one relaxation time, the current's spin polarisation is 13%, in favour of the majority spin.", "The remaining notes are on the crystal's structure and ground state.", "The magnetic order is undecided, since the lowest states are too close to rank with confidence."]}, "run_times": {"this_property": ["r²SCAN single point with band energies, 7 runs (7 atoms, 960 k-points, spin-polarised): from 20 s (bands at 216 k-points) to 33 s (bands at 578 k-points) on 16 vCPUs (AMD EPYC), summing to 3.1 min.", "BoltzTraP2, band interpolation and Boltzmann transport, 3 runs (7 atoms, 11 bands): from 7 s (216 irreducible k-points) to 18 s (1,614 irreducible k-points) on 4 vCPUs (AMD EPYC), summing to 33 s.", "Together these used 52 vCPU-minutes."]}}